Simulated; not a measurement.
{"formula": "Be2SnGeP4", "space_group": "I-4", "property": "self-trapping of a carrier as a small polaron", "of": {"carrier": "hole"}, "method": {"name": "r²SCAN supercell at one k-point, searched from several distortions in PBEsol, with the carrier's self-interaction avoided by taking its energy from an orbital of the distorted, neutral cell and its forces from a run with a twentieth of it", "program": "VASP 6.6.1, with our DFT code for the permittivities", "known_error": "In 34 cases in oxides and halides, of which only three were free holes, it agreed with measurement on whether a carrier traps itself."}, "notes": ["A starting distortion around a single atom was calculated for P, and for no other element.", "Only a few of the crystal's bonds and sites were distorted, so a trap elsewhere isn't ruled out.", "The values leave out spin–orbit coupling.", "The remaining notes are on the crystal's structure and ground state.", "The gap in r²SCAN is typically 20 to 30% too narrow, by our tests."], "structure": {"cell": {"a": 5.298, "c": 10.646}, "sites": [["Be", "2a", 0, 0, 0], ["Be", "2c", 0, 0.5, 0.25], ["Sn", "2b", 0, 0, 0.5], ["Ge", "2d", 0, 0.5, 0.75], ["P", "8g", 0.2121, 0.235, 0.1302]], "relaxed_in": "r²SCAN", "starting_structure": "a calculated one from the Open Quantum Materials Database"}, "values": {"trapping_energy_eV": 0.0}, "ground_state": {"method": "r²SCAN", "program": "our DFT code", "energy_above_hull_meV_per_atom": 15, "magnetic_order": "none"}, "notes_on_the_results": {"notes": ["The supercell has 48 atoms, and its images lie 9.9 Å apart. In that cell, at one mean-value k-point, away from Γ, VASP relaxed one starting distortion with PBEsol, in which it never bound the hole, and then that one with r²SCAN. In r²SCAN, at that k-point, the undistorted cell's highest filled orbital is 69% on P, 14% on Be, 12% on Sn and 5% on Ge, counting only what lies within spheres about the atoms.", "No self-trapped hole was found. From the likeliest starting structure it spread too far to count as localised in both functionals, even when the forces that it exerts on the atoms were artificially increased. So the trapping energy is given as 0. A large polaron, wider than the cell, isn't ruled out."]}, "run_times": {"this_property": ["Our DFT code, r²SCAN single point (8 atoms, 75 k-points): 8 s on 4 vCPUs (Intel Xeon Platinum 8259CL).", "Our DFT code, r²SCAN DFPT Γ-point phonons, permittivity and Born charges with their ground state (8 atoms, 144 k-points, further k-points of its own for the field's response): 26 s on 16 vCPUs (AMD EPYC)."]}}